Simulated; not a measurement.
{"formula": "LaVSi3", "space_group": "P6_3/mmc", "property": "altermagnetism and spin splitting", "method": {"name": "r²SCAN", "program": "dft", "known_error": "Its classing of a given order agreed with a second analysis for all 137 antiferromagnets in our tests, and r²SCAN overstated the largest splitting by 40% in the one metal that we set against photoemission (Yang et al., arXiv:2405.12575)."}, "caution": "The crystal's structure or ground state is in some doubt; see the notes after the results.", "values": {"is_altermagnet": true, "largest_spin_moment_within_a_sphere_μB": 1.27, "wave_type": "g", "mean_splitting_in_the_top_1_eV_of_filled_states_eV": 0.039, "mean_splitting_in_the_bottom_1_eV_of_empty_states_eV": 0.049, "largest_splitting_in_those_filled_states_eV": 0.263, "largest_spin_polarisation_of_a_current_percent": 0, "is_clearly_below_other_sorts_of_order": null, "best_other_order_less_best_altermagnet_meV_per_magnetic_atom": 31}, "structure": {"cell": {"a": 6.089, "c": 5.701}, "sites": [["La", "2c", "1/3", "2/3", 0.25], ["V", "2a", 0, 0, 0], ["Si", "6h", 0.7998, 0.5996, 0.25]], "relaxed_in": "r²SCAN", "starting_structure": "a calculated one from the Alexandria database"}, "ground_state": {"method": "r²SCAN", "program": "dft", "energy_above_hull_meV_per_atom": 29, "magnetic_order": "antiferromagnetic"}, "notes_on_the_results": {"notes": ["In the calculated order, spins are opposed in all of the V–V pairs at 2.85 Å. The real crystal's pattern can be another.", "It is an altermagnet, of g-wave type. No translation or inversion takes one spin's atoms to the other's, but a sixfold screw rotation does. So the two spins' bands are split, with a sign that changes across four surfaces through Γ. Of the orders that were searched, the best that isn't an altermagnet lies 32 meV per V higher. That compares the best order of each sort on the structure and k-points of the search's rougher runs, and so leaves out what each gains by relaxing. An order that alternates from cell to cell is no altermagnet. For each of the 3 distinct ways to double the cell, the one that is most like this order was also run, with no atom moved from this order's own relaxed structure. The lowest of those, which alternates across the (100) planes, lies 31 meV per V higher. The energy that is given for the best other order counts the lowest of the doubled cells too.", "The splittings leave out spin–orbit coupling, and are between each band and the same band of the other spin at its k-point. A mean splitting is over a mesh of 1,009 k-points that is skewed to keep off the planes where symmetry allows no splitting. The largest splitting found in the top 1 eV of the filled states is 0.26 eV, between −1.25 and −0.99 eV from the Fermi level, at a point near k = (0.15, 0.01, 0.2). Bands are paired in order of energy, which understates a splitting where they cross. By its symmetry, a current is unpolarised in every direction. Here k is in the reciprocal axes of the conventional cell.", "The remaining notes are on the crystal's structure and ground state.", "Only some starts reach its moments, and DFT often gives such a metal moments that the real one lacks, so this one's may not be real."]}, "run_times": {"this_property": ["r²SCAN single point with band energies (10 atoms, 576 k-points, bands at 504 k-points, spin-polarised): 26 s on 16 vCPUs (AMD EPYC).", "r²SCAN single point (10 atoms, 288 k-points, spin-polarised): 20 s on 4 vCPUs (AMD EPYC).", "r²SCAN single point, 5 runs (20 atoms, 144 k-points, spin-polarised): 12 to 25 s each on 16 vCPUs (AMD EPYC), summing to 87 s.", "Together these used 31 vCPU-minutes."]}}